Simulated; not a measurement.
{"formula": "Mg4Ni5Bi4", "space_group": "R3m", "property": "relaxed structure and formation energy", "method": {"name": "r²SCAN", "program": "dft", "known_error": "On compounds other than oxides and halides in our tests, it missed measured formation enthalpies by 0.06 eV per atom and volumes by 1.6% on average. Its competing phases and elements may have used any of our builds. Put on one zero, their energies agreed within 0.13 meV per atom in nine of ten, but about one magnetic run in fifty ended in another state."}, "notes": ["A learned potential took the relaxation's first steps, and DFT finished it. No distortion of lower symmetry was looked for, except any that an order of spins or orbitals brings, so the crystal may be unstable against one.", "The values with spin–orbit coupling rest on a further run, with no atom moved. All the others leave it out. In our tests on four compounds of Pb, formation energies lay 0.12 eV per atom below measured enthalpies on average without the coupling, and 0.03 below with it.", "The hull is built from a list of measured and predicted phases of these elements, in the same method. Most of those were relaxed by a learned potential and then loosely by DFT, which in a few left the potential's cell as it was.", "In our tests the cohesive energies of 22 transition metals missed by 0.4 eV per atom on average, and a compound carries its elements' errors in proportion.", "Without spin–orbit coupling, which lowers free atoms of Tl, Pb, Bi and Po, the cohesive energy is too high.", "The states at the Fermi level are averaged over about 0.1 eV.", "A label such as Mg1 counts that element's sites, in the structure's order.", "The formation energy is relative to hcp Mg, ferromagnetic fcc Ni and rhombohedral Bi.", "Our list of phases has no other structure of this formula, so none was compared."], "values": {"formation_energy_eV_per_atom": -0.14, "energy_above_hull_meV_per_atom": 54, "cohesive_energy_eV_per_atom": 3.16, "band_gap_eV": 0.0, "states_at_fermi_level_per_eV_per_atom": 0.46, "unenhanced_sommerfeld_coefficient_mJ_per_K2_per_mol_of_atoms": 1.08, "density_g_per_cm3": 8.45, "volume_Å3_per_atom": 18.55, "magnetic_order": "none", "formation_energy_with_spin_orbit_eV_per_atom": -0.097, "band_gap_with_spin_orbit_eV": 0.0, "states_at_fermi_level_with_spin_orbit_per_eV_per_atom": 0.49, "dimensions_of_bonding": 3, "is_polar": true, "nearest_neighbours_Å": {"Mg–Ni": 2.6, "Ni–Bi": 2.64}, "neighbours": {"Mg1": "5 Ni (1 at 2.60, 3 at 2.74 and 1 at 2.82 Å) and 6 Bi (3 at 3.07 and 3 at 3.12 Å)", "Mg2": "7 Ni (3 at 2.65, 3 at 2.71 and 1 at 2.73 Å) and 3 Bi at 3.10 Å [3 more Bi at 3.21 Å]", "Mg3": "4 Ni (3 at 2.69 and 1 at 2.80 Å) and 6 Bi (3 at 3.09 and 3 at 3.10 Å)", "Mg4": "4 Ni (1 at 2.66 and 3 at 2.70 Å) and 6 Bi (3 at 3.10 and 3 at 3.11 Å)", "Ni1 and Ni4": "4 Mg at 2.60 to 2.70 Å and 4 Bi at 2.64 to 2.70 Å", "Ni2": "4 Bi (3 at 2.67 and 1 at 2.74 Å), 4 Mg (1 at 2.73 and 3 at 2.74 Å) and 3 Ni at 3.12 Å", "Ni3": "4 Mg (3 at 2.65 and 1 at 2.80 Å), 4 Bi (1 at 2.67 and 3 at 2.75 Å) and 3 Ni at 3.04 Å", "Ni5": "4 Bi (1 at 2.70 and 3 at 2.74 Å), 4 Mg (3 at 2.71 and 1 at 2.82 Å) and 6 Ni (3 at 3.04 and 3 at 3.12 Å)", "Bi1 and Bi2": "4 Ni at 2.68 to 2.74 Å and 6 Mg at 3.07 to 3.11 Å", "Bi3": "7 Ni (4 at 2.67 and 3 at 2.74 Å) and 6 Mg (3 at 3.12 and 3 at 3.21 Å)", "Bi4": "5 Ni (1 at 2.64, 1 at 2.70 and 3 at 2.75 Å) and 6 Mg at 3.10 Å"}, "lowest_mixture_of_other_formulas": [{"formula": "MgNiBi", "space_group": "F-43m", "share_of_atoms": 0.923, "formation_energy_eV_per_atom": -0.21, "structure_is_from": "the Materials Project"}, {"formula": "Ni", "share_of_atoms": 0.077}], "energy_above_that_mixture_meV_per_atom": 54}, "structure": {"cell": {"a": 4.411, "c": 42.932}, "sites": [["Mg", "3a", 0, 0, 0], ["Mg", "3a", 0, 0, 0.2458], ["Mg", "3a", 0, 0, 0.4971], ["Mg", "3a", 0, 0, 0.7479], ["Ni", "3a", 0, 0, 0.0607], ["Ni", "3a", 0, 0, 0.3095], ["Ni", "3a", 0, 0, 0.5624], ["Ni", "3a", 0, 0, 0.8099], ["Ni", "3a", 0, 0, 0.9343], ["Bi", "3a", 0, 0, 0.123], ["Bi", "3a", 0, 0, 0.3733], ["Bi", "3a", 0, 0, 0.6245], ["Bi", "3a", 0, 0, 0.8715]], "relaxed_in": "r²SCAN", "before_relaxation": {"source": "a calculated one from the Open Quantum Materials Database", "space_group": "R3m", "cell": {"a": 4.451, "c": 43.217}, "sites": [["Mg", "3a", 0, 0, 0], ["Mg", "3a", 0, 0, 0.2458], ["Mg", "3a", 0, 0, 0.4971], ["Mg", "3a", 0, 0, 0.7478], ["Ni", "3a", 0, 0, 0.0607], ["Ni", "3a", 0, 0, 0.3096], ["Ni", "3a", 0, 0, 0.5617], ["Ni", "3a", 0, 0, 0.8097], ["Ni", "3a", 0, 0, 0.9349], ["Bi", "3a", 0, 0, 0.1232], ["Bi", "3a", 0, 0, 0.3734], ["Bi", "3a", 0, 0, 0.6245], ["Bi", "3a", 0, 0, 0.8715]]}}, "notes_on_the_results": {"notes": ["No lower state came from starting with parallel or opposed spins."]}, "run_times": {"relaxation_and_ground_state": ["The learned potential PET-OMat, first guess at the structure, which DFT may not use (13 atoms): 8 s on 4 vCPUs (Intel Xeon).", "r²SCAN single point, 9 runs (13 atoms): from 30 s (49 k-points, spin-polarised) to 90 s (432 k-points) on 4 vCPUs (Intel Xeon), summing to 6.8 min.", "r²SCAN single point, 2 runs (26 atoms, 64 k-points, spin-polarised, light settings): 28 s to 1.8 min each on 16 vCPUs (Intel Xeon).", "r²SCAN relaxation (13 atoms, 169 k-points, 4 steps): 7 s on 16 vCPUs (AMD EPYC).", "r²SCAN single point with band energies (13 atoms, 196 k-points, bands at 111 k-points): 10 s on 16 vCPUs (AMD EPYC).", "r²SCAN single point with density of states (13 atoms, 100 k-points, 800-point k-mesh for the density of states): 15 s on 16 vCPUs (Intel Xeon).", "r²SCAN+SOC single point with density of states (13 atoms, 100 k-points, 800-point k-mesh for the density of states): 1.7 min on 16 vCPUs (Intel Xeon).", "Together these used 99 vCPU-minutes."]}}